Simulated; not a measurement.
{"formula": "Rb2CuAuBr6", "space_group": "I4/mmm", "property": "band gap", "method": {"name": "HSE06, without phonons or spin–orbit coupling, but for the values that name the coupling", "program": "dft", "known_error": "In our one test on a compound with trivalent Cu, Ag or Au, the mixed-valent AgO, HSE06's gap was a few tenths of an eV narrower than the measured one, though it often overstates other metals' gaps between d levels."}, "notes": ["If this gap lies between the filled and the empty d levels of Au and Cu, HSE06 may overstate it, since in pyrite it sets such levels over 1 eV farther apart than GW does (Zhang and Jiang, 2021, Front. Chem. 9, 747972).", "HSE06's band edges were sought on its k-mesh, at points where the ground state's bands lie at or near their edges, and where its own levels pointed to a narrower gap. So a place that symmetry doesn't fix is usually taken from those bands, and is only rough.", "The change that spin–orbit coupling makes to the gap is from HSE06 made self-consistent with it.", "Coordinates of k are in the reciprocal axes of the conventional cell."], "structure": {"cell": {"a": 7.419, "c": 10.958}, "sites": [["Rb", "4d", 0, 0.5, 0.25], ["Cu", "2a", 0, 0, 0], ["Au", "2b", 0, 0, 0.5], ["Br", "4e", 0, 0, 0.2115], ["Br", "8h", 0.2619, 0.2619, 0]], "relaxed_in": "r²SCAN+rVV10", "starting_structure": "a calculated one from the Open Quantum Materials Database"}, "values": {"band_gap_eV": 0.7, "gap_type": "indirect", "valence_top_at": "near k = (0.36, 0, 0)", "conduction_bottom_at": "near k = (0.49, 0, 0)", "least_direct_gap_eV": 0.77, "least_direct_gap_at": "near k = (0.44, 0, 0)", "band_gap_with_spin_orbit_eV": 0.73, "least_direct_gap_with_spin_orbit_eV": 0.8}, "ground_state": {"method": "r²SCAN+rVV10", "program": "dft", "energy_above_hull_meV_per_atom": 0, "band_gap_eV": 0.29, "band_gap_with_spin_orbit_eV": 0.31, "magnetic_order": "none"}, "notes_on_the_results": {"notes": ["At their nearest, the two edges' k-points lie 0.11 Å⁻¹ apart.", "The coupling changes the ground state's gap by at most a third, and on average narrows its direct gaps by under a third of the least one, so the bands are taken not to be inverted by it.", "In hindsight, the test on AgO probably shows no error of HSE06's."]}, "run_times": {"this_property": ["HSE06 single point with band energies, 6 runs (10 atoms): from 14 s (3×3×3 k-mesh, bands at 7 k-points) to 33 s (75 k-points, bands at 4 k-points) on 16 vCPUs (AMD EPYC), summing to 2.3 min.", "HSE06 single point, 2 runs (10 atoms): 12 s (3×3×3 k-mesh) and 20 s (75 k-points) on 16 vCPUs (AMD EPYC).", "HSE06+SOC single point with band energies, 3 runs (10 atoms, 75 k-points): from 1.9 min (bands at 12 k-points) to 2.2 min (bands at 3 k-points) on 32 vCPUs (AMD EPYC), summing to 6.2 min.", "Together these used 4.0 vCPU-hours."]}}